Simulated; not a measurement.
{"material": "amorphous Si₅₃Al₄₇ oxynitride with 7% N", "nominal_atomic_percent": {"Al": 17.37, "N": 4.41, "O": 58.62, "Si": 19.59}, "how_its_cells_were_made": "The learned potential PET-MAD-S 1.6 cooled 6 melts of about 101 atoms (starting temperature 3800 to 4300 K) at 84 to 95 K/ps, with its pressure corrected to DFT's, to 45% of their starting temperature, and then to 300 K in a few ps. VASP, in r²SCAN+rVV10 without spin, then relaxed each glass's atoms and volume at 0 K. Springs kept the hot anions from pairing. So fast a quench leaves more disorder than a real glass has, and the composition may really crystallise or unmix.", "cell": "Number 4 of 6. One cell's values scatter about the glass's.", "atoms_in_the_cell": {"Al": 17, "N": 5, "O": 58, "Si": 20}, "structure": {"method": "A learned potential's quench, last relaxed in r²SCAN+rVV10 by our DFT code.", "cubic_cell_side_angstrom": 10.828, "positions_angstrom": {"Al": [[6.74, 7.13, 4.65], [0.14, 10.79, 7.47], [7.27, 5.17, 10.35], [8.49, 7.2, 6.55], [2.01, 6.05, 0.1], [10.58, 2.0, 0.21], [0.56, 6.69, 2.87], [5.91, 5.73, 7.48], [5.98, 2.56, 1.05], [8.69, 10.01, 4.94], [5.02, 8.58, 6.7], [6.58, 0.95, 6.64], [6.61, 8.13, 9.25], [7.7, 0.63, 10.35], [3.53, 1.98, 7.41], [9.1, 2.04, 6.64], [5.77, 10.15, 4.61]], "N": [[2.68, 4.85, 4.49], [7.11, 6.96, 10.53], [1.57, 1.62, 10.78], [1.46, 10.43, 8.65], [6.48, 4.52, 8.75]], "O": [[5.8, 1.19, 5.04], [0.76, 10.02, 0.5], [6.65, 5.94, 3.37], [5.36, 3.72, 4.93], [10.37, 2.54, 1.88], [6.83, 8.63, 1.95], [2.07, 3.38, 2.26], [0.74, 2.84, 4.36], [5.97, 10.1, 6.53], [9.33, 1.08, 10.3], [5.42, 8.28, 4.97], [10.68, 1.56, 7.04], [3.86, 2.18, 3.54], [9.16, 9.84, 1.64], [2.13, 6.07, 2.0], [7.0, 0.37, 1.12], [7.04, 6.22, 6.17], [9.77, 8.68, 10.17], [3.42, 8.7, 7.27], [8.25, 0.65, 5.86], [5.63, 7.48, 7.96], [2.71, 2.78, 8.64], [9.54, 9.85, 7.65], [8.87, 4.58, 10.67], [3.25, 0.42, 6.79], [0.05, 4.99, 3.02], [4.41, 5.4, 6.66], [10.33, 9.95, 4.46], [7.65, 1.98, 7.8], [3.3, 8.84, 1.76], [8.12, 8.3, 5.21], [2.58, 4.42, 10.64], [2.51, 0.55, 2.18], [5.09, 6.72, 1.5], [9.79, 5.03, 8.31], [9.85, 6.29, 6.12], [0.77, 7.59, 4.34], [2.86, 7.47, 10.41], [4.27, 2.25, 0.93], [0.24, 3.45, 9.95], [5.24, 8.69, 10.64], [10.75, 7.76, 1.68], [5.31, 2.07, 7.69], [2.22, 9.68, 4.05], [3.27, 10.23, 10.42], [4.67, 10.37, 3.32], [6.39, 2.49, 2.75], [4.38, 4.61, 2.54], [6.37, 4.42, 0.97], [6.6, 2.11, 10.14], [3.03, 3.11, 6.08], [8.2, 7.82, 8.19], [1.13, 9.64, 6.33], [0.8, 4.42, 6.54], [7.42, 10.3, 3.69], [9.11, 3.69, 6.12], [7.5, 9.85, 9.43], [0.37, 6.01, 10.38]], "Si": [[10.06, 4.83, 6.73], [6.48, 2.85, 8.62], [1.94, 3.09, 9.98], [2.47, 9.96, 7.36], [8.93, 9.11, 8.89], [7.61, 10.04, 2.07], [0.37, 3.43, 2.87], [4.02, 4.4, 5.51], [0.86, 9.14, 4.73], [2.83, 4.84, 2.81], [5.74, 5.39, 2.16], [3.19, 10.05, 2.84], [10.35, 9.04, 0.83], [3.58, 8.76, 0.17], [6.15, 7.71, 0.82], [10.21, 4.88, 9.85], [1.75, 0.0, 10.27], [1.63, 3.75, 5.37], [5.41, 2.37, 3.99], [3.18, 2.0, 2.06]]}}, "density": {"method": "The volume that VASP's r²SCAN+rVV10 gave after the learned potential's quench.", "known_error": "It was 4% from the measured density (root mean square) in 45 oxide glasses and dense films.", "g_per_cm3": 2.64}, "thermal_conductivity": {"method": "Calculated by the harmonic theory of Allen and Feldman, in r²SCAN+rVV10 without spin, by our plane-wave PAW DFT code. That relaxed the cell's atoms again at its volume, to 0.003 eV/Å, and found its force constants by perturbation theory, at 500 eV and Γ. They were interpolated to 4×4×4 wavevectors, with the long-ranged forces of the Born charges. A mode's diffusivity sums its couplings to the others by the heat flux, and we gave that sum's delta function a Gaussian's standard deviation of 1.5 meV, which is four spacings of the lower half of the modes. The modes have Bose–Einstein statistics, and the structure is frozen at every temperature. Anharmonicity, the long free paths of sound waves, any electrons' heat and a film's interfaces are left out.", "known_error": "It usually reads low, and it failed its check on films. For about 55 bulk oxide glasses at room temperature, it gave a median 0.8 of the measured value, and 0.65 to 1.1 for eight in ten. About a quarter of those were measured as diffusivities, which we multiplied by our own heat capacities. For 19 oxide and nitride films the median was 0.8 too, but that range was 0.5 to 1.6, and it predicted the changes between one laboratory's films no better than assuming none. In–Zn and In–Ga–Zn oxides read 0.45 to 0.75, and no oxide of Hf or Zr could be checked. Other temperatures are nearly unchecked, and the cold values can be much lower still, as Si₃N₄'s was at 100 K.", "at_300_k_w_per_m_k": 1.03, "along_x_y_and_z_at_300_k_w_per_m_k": [0.958, 1.09, 1.06], "by_temperature_w_per_m_k": {"100 K": 0.458, "150 K": 0.674, "200 K": 0.832, "250 K": 0.947, "300 K": 1.03, "400 K": 1.15, "500 K": 1.22, "600 K": 1.27}}, "dielectric_response": {"method": "Perturbation theory in r²SCAN+rVV10 by our DFT code, on a shifted 2×2×2 mesh, with the ions' part from the harmonic modes at Γ. One soft mode can dominate that part in a cell.", "known_error": "These weren't themselves checked against measurements. In 356 oxide cells both constants were a median 2% above those of a method in VASP, whose static constant erred by about 25% against measured oxides. That one was 1.6 to 1.8 times too high for five of nine films with much La or Zr, and only 0.4 to 0.6 of the four highest measured constants, those of Nb₂O₅, SrTa₂O₆, LaLuO₃ and a bismuth borate.", "electronic_dielectric_constant": 2.54, "static_dielectric_constant": 5.84, "mean_born_charges_e": {"Al": 2.71, "N": -2.0, "O": -1.71, "Si": 3.16}}, "run_times": ["r²SCAN+rVV10 relaxation, perturbation theory with a field and Allen–Feldman sums in our DFT code (100 atoms): 372 s on 16 vCPUs (AMD EPYC)."]}